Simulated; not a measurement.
{"formula": "Au4In2SnSb", "space_group": "Fmmm", "property": "orbital make-up of the electronic states", "method": {"name": "r²SCAN, with Löwdin's projections of the states", "program": "our DFT code", "known_error": "In our tests on 61 crystals, our DFT code and VASP agreed within 0.05 eV on a centre and 1 point on a share nine times in ten, but another choice of orbitals often changes a share by 10 to 60% of itself, and typically moves a centre by 0.1 eV, or by 0.3 for an early metal's d and 0.7 for a metal's p."}, "notes": ["Our DFT code projects the states on free atoms' orbitals, made orthogonal by Löwdin's method, and our own script averages over energy, so counts and shares are approximate.", "A shell's centre is the mean energy of the middle 80% of its filled states, over all its element's atoms, and its marks are the means around their 10% and 90% points. Its count includes its share of the bonds, so a formally empty shell has one too.", "Energies are from the Fermi level, and states are counted down to −12 eV, or −17 for In 5s, In 5p, Sn 5s, Sn 5p, Sb 5s and Sb 5p. A shell may have gaps between its marks, so its centre is a mean and needn't be a level. Weight in a distant band can pull a mark far out, and the centre too.", "Densities of states are of both spins, and are converged to about 5%, except beside narrow peaks and in dips. Those at the Fermi level are averaged over about 0.1 eV, so beside a steep edge they take in its tail.", "The rest of the states lies in shells that aren't named, such as most elements' outer s, or in no orbital, as between the atoms. Most metals' empty p shells aren't projected on, so their neighbours' counts and shares take in part of that weight.", "These states are calculated without spin–orbit coupling, which would split Au 5d, In 5p, Sb 5p and Sn 5p."], "values": {"filled_shells": {"Au 5d": {"electrons_per_atom": 9.6, "centre_eV": -4.78, "lower_mark_eV": -5.8, "upper_mark_eV": -3.7}, "In 5s": {"electrons_per_atom": 1.5, "centre_eV": -5.05, "lower_mark_eV": -7.7, "upper_mark_eV": -0.9}, "In 5p": {"electrons_per_atom": 1.8, "centre_eV": -3.75, "lower_mark_eV": -7.7, "upper_mark_eV": -0.5}, "Sn 5s": {"electrons_per_atom": 1.7, "centre_eV": -7.1, "lower_mark_eV": -9.1, "upper_mark_eV": -1.7}, "Sn 5p": {"electrons_per_atom": 2.5, "centre_eV": -3.48, "lower_mark_eV": -6.6, "upper_mark_eV": -0.5}, "Sb 5s": {"electrons_per_atom": 1.8, "centre_eV": -9.24, "lower_mark_eV": -10.9, "upper_mark_eV": -2.6}, "Sb 5p": {"electrons_per_atom": 3.3, "centre_eV": -3.44, "lower_mark_eV": -6.4, "upper_mark_eV": -0.5}}, "states_at_the_fermi_level_per_eV_per_atom": 0.37, "mean_states_per_eV_per_atom_in_ranges_from_the_fermi_level": {"−1.5 to 0 eV": 0.38, "−0.3 to 0 eV": 0.38, "0 to 0.3 eV": 0.36, "0 to 1.5 eV": 0.4}, "shares_at_the_fermi_level_percent": {"In 5p": 25, "Sb 5p": 20, "Sn 5p": 17, "Au 5d": 11, "In 5s": 8, "Sn 5s": 3, "Sb 5s": 2, "the rest": 14}, "states_at_the_fermi_level_per_eV_per_atom_of_its_element": {"Au 5d": 0.081, "In 5s": 0.12, "In 5p": 0.37, "Sn 5s": 0.092, "Sn 5p": 0.52, "Sb 5s": 0.057, "Sb 5p": 0.6}}, "structure": {"cell": {"a": 7.723, "b": 8.337, "c": 11.41}, "sites": [["Au", "8e", 0.25, 0.25, 0], ["Au", "8i", 0, 0, 0.2473], ["In", "8f", 0.25, 0.25, 0.25], ["Sn", "4a", 0, 0, 0], ["Sb", "4b", 0, 0, 0.5]], "relaxed_in": "r²SCAN", "starting_structure": "a calculated one from the Alexandria database"}, "ground_state": {"method": "r²SCAN", "program": "our DFT code", "energy_above_hull_meV_per_atom": 50, "magnetic_order": "none"}, "notes_on_the_results": {"notes": ["Within 1.5 eV of the Fermi level the density of states, per eV and atom and averaged over about 0.1 eV, is highest (0.43) at +0.95 eV. Within 1.5 eV of the Fermi level it is lowest (0.34) at +0.10 eV."]}, "run_times": {"this_property": ["Our DFT code, r²SCAN single point with density of states (8 atoms, 7×7×7 k-mesh, 13×13×13 k-mesh for the density of states): 29 s on 16 vCPUs (AMD EPYC)."]}}